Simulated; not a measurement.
{"formula": "RbPdRu2O8", "space_group": "C2/m", "property": "refractive index and optical absorption", "method": {"name": "r²SCAN by independent particles, moved to HSE06's gap, without excitons, local fields, phonons or spin–orbit coupling", "program": "dft", "known_error": "We have no test on magnets, and in our tests on 54 other crystals with direct gaps over 1.2 eV, it missed the refractive index measured below the gap by 3% on average."}, "notes": ["The onsets share the error of HSE06's gap. In our one test on a magnet of a 4d or 5d metal HSE06's gap was about 2 eV wider than the measured one, and in 44 magnetic insulators of 3d metals it missed by 0.7 eV on average.", "The remaining notes are on the crystal's structure and ground state.", "r²SCAN can choose the wrong magnetic order, or give one to a crystal that really has none."], "caution": "Some of these results are doubtful; see the notes after them.", "values": {"refractive_index_at_long_wavelengths": 3.47, "electronic_permittivity": 12.0, "refractive_index_at_589_nm": 2.49, "refractive_index_at_589_nm_by_polarisation": {"at 15° from a": 2.14, "along b": 3.16, "at 27° from c": 2.08}, "birefringence_at_long_wavelengths": 1.107, "birefringence_at_589_nm": 1.079, "abbe_number": null, "onset_of_direct_absorption_at_1_per_μm_eV": 1.19, "onset_above_band_gap_eV": 0.05, "onset_of_direct_absorption_at_10_per_μm_eV": 1.19, "direct_absorption_at_589_nm_per_μm": 50, "efficiency_of_an_ideal_solar_cell_0.5_μm_thick_by_direct_absorption_percent": 31.4}, "structure": {"cell": {"a": 8.166, "b": 5.922, "c": 8.052, "beta": 101.93}, "sites": [["Rb", "2a", 0, 0, 0], ["Pd", "2c", 0, 0, 0.5], ["Ru", "4i", 0.407, 0, 0.7093], ["O", "4i", 0.2481, 0, 0.5183], ["O", "4i", 0.3209, 0, 0.8876], ["O", "8j", 0.0222, 0.2527, 0.693]], "relaxed_in": "r²SCAN", "starting_structure": "a calculated one from the Alexandria database"}, "ground_state": {"method": "r²SCAN", "program": "dft", "energy_above_hull_meV_per_atom": 88, "magnetic_order": "antiferromagnetic"}, "notes_on_the_results": {"notes": ["Every transition is moved up by 0.97 eV, which makes the least direct gap 1.19 eV, as in HSE06. The band gap in HSE06 is 1.14 eV, and without phonons nothing is absorbed between the two.", "The transition across r²SCAN's least direct gap is weak: its Kane energy 2|p|²/m is 0.19 eV, as a mean over polarisations. No transition at that point up to 3.0 eV higher has a mean Kane energy of 1 eV. But absorption is strong just above that gap, so the transition across the least direct gap doesn't describe the edge.", "The polarisations' onsets lie close together: their spread, from where one reaches 1 per μm to where all do, is 0.04 eV.", "Up to 8 eV, the mean ε₂, smoothed by 0.1 eV, has 5 peaks, of which the lowest in energy and the most prominent are 16 at 1.3 eV, 18 at 1.7 eV, 5.6 at 4.2 eV and 6.8 at 5.1 eV.", "Light of 589 nm lies above the direct gap, so the index there is the real part of a complex one, which we haven't tested and which can change fast with the wavelength. The mean index doesn't rise from 656 nm to 486, where it is 3.05 and 1.35, so it has no Abbe number.", "Sunlight (AM1.5G) offers 43.1 mA/cm² above the band gap of 1.14 eV, of which a film 500 nm thick on a mirror, with no reflection at its front, absorbs 40.5 by direct transitions. With only the radiative loss of a perfect absorber with that gap, a film's efficiency would be 31.4%. That is as uncertain as the absorption near the edge.", "The shift exceeds the gap that it corrects, so the strength of the absorption near the edge is uncertain. Where that absorption is strong, the index is uncertain too, even at long wavelengths. In a magnet one shift for all transitions is crude, and those within an ion's own shell, which colour many such crystals, are missing.", "HSE06 can hold up moments and open a false gap in a compound of a 4d or 5d metal that is really a metal, as many ruthenates and molybdates are.", "The remaining notes are on the crystal's structure and ground state.", "Without a U, the gap in r²SCAN of a compound with moments on an open d shell can be several times too narrow.", "The ground state leaves out spin–orbit coupling, which is strong on Ru, and can change or remove the moments, and with them the order and any gap."]}, "run_times": {"this_property": ["HSE06 single point with band energies (24 atoms, 30 k-points, bands at 9 k-points, spin-polarised): 68 s on 16 vCPUs (Intel Xeon).", "r²SCAN single point with independent-particle optics (24 atoms, 120 k-points, 60-point k-mesh for the optics, 216 bands, k·p interpolation between the k-points, spin-polarised): 2.5 min on 16 vCPUs (Intel Xeon).", "r²SCAN single point with independent-particle optics (24 atoms, 120 k-points, 1 k-point for the optics, 59 empty bands, spin-polarised): 88 s on 16 vCPUs (Intel Xeon).", "Together these used 81 vCPU-minutes."]}}